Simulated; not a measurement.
{"material": "amorphous Si₀.₉Zn₀.₁O₁.₉ on 4H-SiC", "family": "amorphous insulators on GaN and silicon carbide", "design": {"channel": "4H-SiC", "host": "Si", "guest": "Zn", "share": 0.1, "nitrogen": 0}, "what": "one periodic stack of amorphous Si₀.₉Zn₀.₁O₁.₉ and 4H-SiC(0001), with two interfaces", "formula": "Zn4C120H24O84Si154", "method": "Quenched from the melt with the learned potential PET-MAD, and partly relaxed in r²SCAN with the channel's inner planes held. The barriers use this stack's line-up, HSE06 edges for the channel, and dielectric-dependent PBE0 edges for the vibrating glass. The channel is two mirrored halves, whose backs are capped with hydrogen and face each other across a gap.", "check_against_measurements": {"summary": "Barriers for holes were compared with 18 photoemission values from three groups, mostly of simple oxides on GaN. A change of insulator within one group's values was 0.63 eV off, against 1.03 eV for predicting no change, but among the metal oxides alone it was hardly better than predicting no change. Barriers for electrons failed the same check (1.6 eV off, no better than no change), and oxynitrides, the interface's own dipole and the other properties are unchecked.", "properties": {"barrier for holes": {"bar": "missed, with an error in a change of 0.63 eV, where 0.5 was allowed and predicting no change gives 1.03", "least_change_taken_as_resolved": "0.65 eV"}}, "failed": {"barrier for electrons": "an error in a change of 1.63 eV, against a bar of 0.50 and 1.60 for predicting no change"}}, "known_limit": "Against 12 measured cases on GaN and SiC, ten of this method's conduction edges were within about 0.8 eV, as often high as low. MgO's was about 3 eV too low, and that of an oxide of Al and Ti 1.5 eV too high. So a change in the barrier for electrons between insulators was no better than predicting none.", "caveats": ["By our own rule, a cell is partly crystallised if its cations' strongest Bragg peak is over half a perfect crystal's. Glassy ones have 0.15 to 0.4 of it, and some lie between.", "The hybrid's gaps of these glasses can miss those of real films by about 2 eV either way. Silica's is 9.9 eV against a measured 8.9 (Afanas'ev and Stesmans, 2000), and MgO's barriers on GaN are 2.3 eV for holes and 0.1 for electrons, against a measured 1.2 and 2.8 (Supardan and colleagues, 2019)."], "against_photoemission": "This very pair wasn't compared. In the check's SiO₂ on 4H-SiC, the insulator's conduction edge over the channel's valence edge is 0.13 eV above one group's measured value, and the barrier for holes is 0.88 eV above one group's measured value. This design may miss by another amount.", "quench_ps": 13.8, "partly_crystallised": false, "strongest_bragg_peak_of_the_cations": 0.188, "barriers_ev": {"electrons": 2.559, "holes": 3.206}, "r2scan_gap_at_one_k_point_ev": 2.851, "largest_force_left_ev_angstrom": 0.119, "structure_from_learned_potential": {"lattice_angstrom": [[9.228, 5.328, 0.0], [-9.228, 5.328, 0.0], [0.0, 0.0, 45.798]], "sites_fractional": [["Si", 0.005, 0.5067, 0.5949], ["Si", 0.1672, 0.8397, 0.599], ["Si", 0.0068, 0.0051, 0.5976], ["Si", 0.1643, 0.3344, 0.5996], ["Si", 0.3407, 0.6752, 0.599], ["Si", 0.3425, 0.1719, 0.5981], ["Si", 0.5012, 0.5027, 0.5986], ["Si", 0.672, 0.8404, 0.6], ["Si", 0.5044, 0.0047, 0.5988], ["Si", 0.6744, 0.3412, 0.5983], ["Si", 0.8357, 0.669, 0.5957], ["Si", 0.8383, 0.1773, 0.5985], ["C", 0.1734, 0.6752, 0.5851], ["C", 0.3357, 0.0026, 0.5849], ["C", 0.1734, 0.1728, 0.5852], ["C", 0.333, 0.5021, 0.5861], ["C", 0.5064, 0.8384, 0.5848], ["C", 0.5065, 0.3392, 0.5848], ["C", 0.6681, 0.6713, 0.5854], ["C", 0.8384, 0.0073, 0.5859], ["C", 0.6707, 0.173, 0.585], ["C", 0.8364, 0.5042, 0.5824], ["C", 0.0014, 0.8366, 0.5838], ["C", 0.0041, 0.3383, 0.5837], ["Si", 0.1685, 0.669, 0.5434], ["Si", 0.3335, 0.0001, 0.5436], ["Si", 0.168, 0.168, 0.5436], ["Si", 0.3328, 0.5, 0.544], ["Si", 0.5012, 0.8341, 0.5437], ["Si", 0.5012, 0.3343, 0.5434], ["Si", 0.6665, 0.6676, 0.5435], ["Si", 0.8337, 0.0011, 0.5439], ["Si", 0.6673, 0.1678, 0.5436], ["Si", 0.8332, 0.5001, 0.5422], ["Si", 0.0004, 0.8339, 0.5429], ["Si", 0.0006, 0.3336, 0.5429], ["C", 0.1667, 0.5, 0.5298], ["C", 0.3333, 0.8333, 0.5298], ["C", 0.1667, 1.0, 0.5298], ["C", 0.3333, 0.3333, 0.5298], ["C", 0.5, 0.6667, 0.5298], ["C", 0.5, 0.1667, 0.5298], ["C", 0.6667, 0.5, 0.5298], ["C", 0.8333, 0.8333, 0.5298], ["C", 0.6667, 1.0, 0.5298], ["C", 0.8333, 0.3333, 0.5298], ["C", 0.0, 0.6667, 0.5298], ["C", 0.0, 0.1667, 0.5298], ["Si", 0.1667, 0.5, 0.4884], ["Si", 0.3333, 0.8333, 0.4884], ["Si", 0.1667, 1.0, 0.4884], ["Si", 0.3333, 0.3333, 0.4884], ["Si", 0.5, 0.6667, 0.4884], ["Si", 0.5, 0.1667, 0.4884], ["Si", 0.6667, 0.5, 0.4884], ["Si", 0.8333, 0.8333, 0.4884], ["Si", 0.6667, 1.0, 0.4884], ["Si", 0.8333, 0.3333, 0.4884], ["Si", 0.0, 0.6667, 0.4884], ["Si", 0.0, 0.1667, 0.4884], ["C", 0.1667, 0.6667, 0.4746], ["C", 0.3333, 0.0, 0.4746], ["C", 0.1667, 0.1667, 0.4746], ["C", 0.3333, 0.5, 0.4746], ["C", 0.5, 0.8333, 0.4746], ["C", 0.5, 0.3333, 0.4746], ["C", 0.6667, 0.6667, 0.4746], ["C", 0.8333, 0.0, 0.4746], ["C", 0.6667, 0.1667, 0.4746], ["C", 0.8333, 0.5, 0.4746], ["C", 0.0, 0.8333, 0.4746], ["C", 0.0, 0.3333, 0.4746], ["Si", 0.1667, 0.6667, 0.4334], ["Si", 0.3333, 0.0, 0.4334], ["Si", 0.1667, 0.1667, 0.4334], ["Si", 0.3333, 0.5, 0.4334], ["Si", 0.5, 0.8333, 0.4334], ["Si", 0.5, 0.3333, 0.4334], ["Si", 0.6667, 0.6667, 0.4334], ["Si", 0.8333, 0.0, 0.4334], ["Si", 0.6667, 0.1667, 0.4334], ["Si", 0.8333, 0.5, 0.4334], ["Si", 0.0, 0.8333, 0.4334], ["Si", 0.0, 0.3333, 0.4334], ["C", 1.0, 0.5, 0.4198], ["C", 0.1667, 0.8333, 0.4198], ["C", 0.0, 0.0, 0.4198], ["C", 0.1667, 0.3333, 0.4198], ["C", 0.3333, 0.6667, 0.4198], ["C", 0.3333, 0.1667, 0.4198], ["C", 0.5, 0.5, 0.4198], ["C", 0.6667, 0.8333, 0.4198], ["C", 0.5, 1.0, 0.4198], ["C", 0.6667, 0.3333, 0.4198], ["C", 0.8333, 0.6667, 0.4198], ["C", 0.8333, 0.1667, 0.4198], ["Si", 1.0, 0.5, 0.3785], ["Si", 0.1667, 0.8333, 0.3785], ["Si", 0.0, 0.0, 0.3785], ["Si", 0.1667, 0.3333, 0.3785], ["Si", 0.3333, 0.6667, 0.3785], ["Si", 0.3333, 0.1667, 0.3785], ["Si", 0.5, 0.5, 0.3785], ["Si", 0.6667, 0.8333, 0.3785], ["Si", 0.5, 1.0, 0.3785], ["Si", 0.6667, 0.3333, 0.3785], ["Si", 0.8333, 0.6667, 0.3785], ["Si", 0.8333, 0.1667, 0.3785], ["C", 0.1667, 0.6667, 0.3647], ["C", 0.3333, 0.0, 0.3647], ["C", 0.1667, 0.1667, 0.3647], ["C", 0.3333, 0.5, 0.3647], ["C", 0.5, 0.8333, 0.3647], ["C", 0.5, 0.3333, 0.3647], ["C", 0.6667, 0.6667, 0.3647], ["C", 0.8333, 0.0, 0.3647], ["C", 0.6667, 0.1667, 0.3647], ["C", 0.8333, 0.5, 0.3647], ["C", 0.0, 0.8333, 0.3647], ["C", 0.0, 0.3333, 0.3647], ["H", 0.1667, 0.6667, 0.3413], ["H", 0.3333, 0.0, 0.3413], ["H", 0.1667, 0.1667, 0.3413], ["H", 0.3333, 0.5, 0.3413], ["H", 0.5, 0.8333, 0.3413], ["H", 0.5, 0.3333, 0.3413], ["H", 0.6667, 0.6667, 0.3413], ["H", 0.8333, 0.0, 0.3413], ["H", 0.6667, 0.1667, 0.3413], ["H", 0.8333, 0.5, 0.3413], ["H", 0.0, 0.8333, 0.3413], ["H", 0.0, 0.3333, 0.3413], ["Si", 0.9964, 0.4989, 0.0005], ["Si", 0.1706, 0.835, 0.9991], ["Si", 0.9902, 0.9972, 0.0007], ["Si", 0.1631, 0.3322, 0.0019], ["Si", 0.3274, 0.6614, 0.0019], ["Si", 0.3236, 0.1573, 0.9971], ["Si", 0.4912, 0.4993, 0.9982], ["Si", 0.6617, 0.8355, 0.0004], ["Si", 0.4976, 0.9949, 0.9996], ["Si", 0.6647, 0.3327, 0.9993], ["Si", 0.8351, 0.6707, 0.9994], ["Si", 0.8317, 0.17, 0.0006], ["C", 0.1624, 0.6663, 0.0135], ["C", 0.3341, 0.0003, 0.0132], ["C", 0.1619, 0.1628, 0.0129], ["C", 0.3305, 0.4977, 0.0156], ["C", 0.4947, 0.8299, 0.0145], ["C", 0.4937, 0.3304, 0.0103], ["C", 0.6635, 0.6662, 0.0118], ["C", 0.8278, 0.0013, 0.0144], ["C", 0.6623, 0.1651, 0.0136], ["C", 0.8299, 0.5012, 0.0135], ["C", 0.0018, 0.8351, 0.0134], ["C", 0.9976, 0.3338, 0.0148], ["Si", 0.1656, 0.6668, 0.055], ["Si", 0.3337, 0.0005, 0.0546], ["Si", 0.1662, 0.1657, 0.0547], ["Si", 0.3334, 0.4998, 0.0557], ["Si", 0.4993, 0.8329, 0.0553], ["Si", 0.4985, 0.3325, 0.0538], ["Si", 0.6658, 0.6662, 0.0543], ["Si", 0.8324, 0.0005, 0.0553], ["Si", 0.6657, 0.1662, 0.0548], ["Si", 0.8327, 0.5004, 0.0548], ["Si", 0.0007, 0.8336, 0.0548], ["Si", 0.9996, 0.3335, 0.0555], ["C", 0.1667, 0.5, 0.0686], ["C", 0.3333, 0.8333, 0.0686], ["C", 0.1667, 1.0, 0.0686], ["C", 0.3333, 0.3333, 0.0686], ["C", 0.5, 0.6667, 0.0686], ["C", 0.5, 0.1667, 0.0686], ["C", 0.6667, 0.5, 0.0686], ["C", 0.8333, 0.8333, 0.0686], ["C", 0.6667, 1.0, 0.0686], ["C", 0.8333, 0.3333, 0.0686], ["C", 0.0, 0.6667, 0.0686], ["C", 0.0, 0.1667, 0.0686], ["Si", 0.1667, 0.5, 0.11], ["Si", 0.3333, 0.8333, 0.11], ["Si", 0.1667, 1.0, 0.11], ["Si", 0.3333, 0.3333, 0.11], ["Si", 0.5, 0.6667, 0.11], ["Si", 0.5, 0.1667, 0.11], ["Si", 0.6667, 0.5, 0.11], ["Si", 0.8333, 0.8333, 0.11], ["Si", 0.6667, 1.0, 0.11], ["Si", 0.8333, 0.3333, 0.11], ["Si", 0.0, 0.6667, 0.11], ["Si", 0.0, 0.1667, 0.11], ["C", 0.1667, 0.6667, 0.1237], ["C", 0.3333, 0.0, 0.1237], ["C", 0.1667, 0.1667, 0.1237], ["C", 0.3333, 0.5, 0.1237], ["C", 0.5, 0.8333, 0.1237], ["C", 0.5, 0.3333, 0.1237], ["C", 0.6667, 0.6667, 0.1237], ["C", 0.8333, 0.0, 0.1237], ["C", 0.6667, 0.1667, 0.1237], ["C", 0.8333, 0.5, 0.1237], ["C", 0.0, 0.8333, 0.1237], ["C", 0.0, 0.3333, 0.1237], ["Si", 0.1667, 0.6667, 0.1649], ["Si", 0.3333, 0.0, 0.1649], ["Si", 0.1667, 0.1667, 0.1649], ["Si", 0.3333, 0.5, 0.1649], ["Si", 0.5, 0.8333, 0.1649], ["Si", 0.5, 0.3333, 0.1649], ["Si", 0.6667, 0.6667, 0.1649], ["Si", 0.8333, 0.0, 0.1649], ["Si", 0.6667, 0.1667, 0.1649], ["Si", 0.8333, 0.5, 0.1649], ["Si", 0.0, 0.8333, 0.1649], ["Si", 0.0, 0.3333, 0.1649], ["C", 1.0, 0.5, 0.1786], ["C", 0.1667, 0.8333, 0.1786], ["C", 0.0, 0.0, 0.1786], ["C", 0.1667, 0.3333, 0.1786], ["C", 0.3333, 0.6667, 0.1786], ["C", 0.3333, 0.1667, 0.1786], ["C", 0.5, 0.5, 0.1786], ["C", 0.6667, 0.8333, 0.1786], ["C", 0.5, 1.0, 0.1786], ["C", 0.6667, 0.3333, 0.1786], ["C", 0.8333, 0.6667, 0.1786], ["C", 0.8333, 0.1667, 0.1786], ["Si", 1.0, 0.5, 0.2199], ["Si", 0.1667, 0.8333, 0.2199], ["Si", 0.0, 0.0, 0.2199], ["Si", 0.1667, 0.3333, 0.2199], ["Si", 0.3333, 0.6667, 0.2199], ["Si", 0.3333, 0.1667, 0.2199], ["Si", 0.5, 0.5, 0.2199], ["Si", 0.6667, 0.8333, 0.2199], ["Si", 0.5, 1.0, 0.2199], ["Si", 0.6667, 0.3333, 0.2199], ["Si", 0.8333, 0.6667, 0.2199], ["Si", 0.8333, 0.1667, 0.2199], ["C", 0.1667, 0.6667, 0.2337], ["C", 0.3333, 0.0, 0.2337], ["C", 0.1667, 0.1667, 0.2337], ["C", 0.3333, 0.5, 0.2337], ["C", 0.5, 0.8333, 0.2337], ["C", 0.5, 0.3333, 0.2337], ["C", 0.6667, 0.6667, 0.2337], ["C", 0.8333, 0.0, 0.2337], ["C", 0.6667, 0.1667, 0.2337], ["C", 0.8333, 0.5, 0.2337], ["C", 0.0, 0.8333, 0.2337], ["C", 0.0, 0.3333, 0.2337], ["H", 0.1667, 0.6667, 0.257], ["H", 0.3333, 0.0, 0.257], ["H", 0.1667, 0.1667, 0.257], ["H", 0.3333, 0.5, 0.257], ["H", 0.5, 0.8333, 0.257], ["H", 0.5, 0.3333, 0.257], ["H", 0.6667, 0.6667, 0.257], ["H", 0.8333, 0.0, 0.257], ["H", 0.6667, 0.1667, 0.257], ["H", 0.8333, 0.5, 0.257], ["H", 0.0, 0.8333, 0.257], ["H", 0.0, 0.3333, 0.257], ["O", 0.1486, 0.8482, 0.6346], ["O", 0.0758, 0.5918, 0.727], ["O", 0.7955, 0.8021, 0.918], ["O", 0.0431, 0.7559, 0.7672], ["O", 0.6575, 0.8521, 0.965], ["O", 0.1065, 0.8766, 0.8639], ["Si", 0.8453, 0.0935, 0.7085], ["O", 0.1968, 0.8481, 0.9635], ["O", 0.8421, 0.3507, 0.9164], ["O", 0.8361, 0.1958, 0.965], ["Si", 0.0459, 0.1797, 0.8702], ["O", 0.8262, 0.4085, 0.8608], ["Si", 0.969, 0.7956, 0.8426], ["O", 0.4045, 0.0442, 0.7934], ["O", 0.7207, 0.1432, 0.7023], ["Si", 0.606, 0.2008, 0.7103], ["Si", 0.4715, 0.4828, 0.6689], ["O", 0.68, 0.8457, 0.6361], ["Si", 0.1961, 0.5079, 0.8884], ["Si", 0.4406, 0.9949, 0.7624], ["Si", 0.8949, 0.4788, 0.8919], ["O", 0.2164, 0.0399, 0.6772], ["O", 0.8382, 0.2444, 0.8189], ["O", 0.4979, 0.1441, 0.6823], ["O", 0.9563, 0.8653, 0.811], ["O", 0.9917, 0.511, 0.6302], ["O", 0.1348, 0.3188, 0.6356], ["O", 0.0248, 0.3896, 0.6812], ["O", 0.6645, 0.7656, 0.7728], ["Si", 0.3263, 0.616, 0.7839], ["O", 0.1657, 0.1361, 0.8802], ["O", 0.9781, 0.4802, 0.9649], ["O", 0.3658, 0.1806, 0.6331], ["O", 0.307, 0.0193, 0.9081], ["O", 0.1743, 0.3469, 0.9665], ["O", 0.2685, 0.4609, 0.8007], ["Si", 0.9114, 0.8433, 0.9439], ["Si", 0.9346, 0.7176, 0.794], ["Si", 0.5052, 0.719, 0.889], ["O", 0.7564, 0.9196, 0.7143], ["O", 0.2966, 0.1234, 0.9614], ["O", 0.9538, 0.8409, 0.6776], ["Si", 0.5735, 0.905, 0.9425], ["O", 0.3954, 0.6404, 0.7515], ["Zn", 0.5447, 0.7891, 0.7275], ["O", 0.2301, 0.2755, 0.7609], ["O", 0.5663, 0.9468, 0.7659], ["O", 0.8251, 0.7546, 0.8613], ["Si", 0.6036, 0.8569, 0.7909], ["Si", 0.0594, 0.1549, 0.7546], ["O", 0.6407, 0.5726, 0.6817], ["Si", 0.4231, 0.1562, 0.8202], ["O", 0.9696, 0.1991, 0.7309], ["Si", 0.1521, 0.7078, 0.7539], ["O", 0.0728, 0.5569, 0.8915], ["O", 0.7743, 0.6047, 0.7825], ["Si", 0.7547, 0.6818, 0.8922], ["O", 0.5794, 0.6152, 0.8896], ["Si", 0.8557, 0.5156, 0.6452], ["O", 0.8534, 0.6624, 0.7225], ["O", 0.4995, 0.4692, 0.7872], ["Si", 0.3543, 0.6858, 0.6697], ["Zn", 0.9323, 0.8612, 0.7214], ["O", 0.1829, 0.6309, 0.7811], ["Si", 0.7334, 0.2609, 0.8424], ["Si", 0.3058, 0.4941, 0.9519], ["Si", 0.6299, 0.5972, 0.7698], ["O", 0.3015, 0.8608, 0.7463], ["Si", 0.3275, 0.3547, 0.7896], ["O", 0.3145, 0.6383, 0.9666], ["O", 0.4782, 0.7659, 0.9215], ["O", 0.8528, 0.2032, 0.6343], ["O", 0.5101, 0.0106, 0.6333], ["O", 0.8535, 0.6964, 0.9639], ["O", 0.4981, 0.4995, 0.6341], ["O", 0.671, 0.0339, 0.9201], ["O", 0.8956, 0.0998, 0.8889], ["O", 0.3459, 0.6341, 0.8735], ["O", 0.6897, 0.335, 0.9638], ["Si", 0.2343, 0.0298, 0.8766], ["O", 0.3994, 0.3214, 0.6811], ["O", 0.9069, 0.5441, 0.6786], ["O", 0.5165, 0.1299, 0.7399], ["O", 0.4575, 0.4993, 0.9626], ["O", 0.4973, 0.973, 0.9637], ["O", 0.7051, 0.3725, 0.6343], ["O", 0.9667, 0.1452, 0.7833], ["O", 0.9668, 0.6588, 0.825], ["O", 0.9924, 0.1245, 0.8375], ["O", 0.8372, 0.6515, 0.6321], ["O", 0.5871, 0.544, 0.7362], ["Zn", 0.6161, 0.975, 0.6607], ["O", 0.1196, 0.3544, 0.8715], ["Si", 0.9927, 0.2644, 0.6573], ["O", 0.2011, 0.6688, 0.6785], ["Si", 0.3739, 0.1693, 0.6682], ["O", 0.4872, 0.8212, 0.6865], ["O", 0.9315, 0.1189, 0.6771], ["O", 0.4502, 0.7434, 0.8056], ["O", 0.0621, 0.9048, 0.9266], ["O", 0.6792, 0.1303, 0.866], ["Si", 0.7012, 0.5371, 0.7138], ["Si", 0.0513, 0.5469, 0.6928], ["Si", 0.8354, 0.3375, 0.9511], ["O", 0.0238, 0.0046, 0.6329], ["O", 0.9563, 0.9804, 0.9657], ["O", 0.3592, 0.0836, 0.8518], ["O", 0.8251, 0.5804, 0.9006], ["O", 0.3725, 0.5483, 0.6792], ["O", 0.3549, 0.688, 0.6342], ["Si", 0.7212, 0.0348, 0.8867], ["O", 0.597, 0.2578, 0.8257], ["O", 0.258, 0.479, 0.9186], ["Zn", 0.7691, 0.7699, 0.6612], ["O", 0.6254, 0.87, 0.874], ["Si", 0.882, 0.1204, 0.8129], ["Si", 0.2248, 0.9782, 0.94], ["Si", 0.0866, 0.9308, 0.656], ["O", 0.6795, 0.3745, 0.7125], ["O", 0.7271, 0.9681, 0.8125], ["O", 0.3317, 0.2357, 0.8114], ["O", 0.0556, 0.0125, 0.744]]}, "structure_after_r2scan": {"lattice_angstrom": [[9.228, 5.328, 0.0], [-9.228, 5.328, 0.0], [0.0, 0.0, 45.798]], "sites_fractional": [["Si", 0.004, 0.5027, 0.5952], ["Si", 0.1662, 0.8361, 0.5988], ["Si", 0.0054, 0.0013, 0.5977], ["Si", 0.1626, 0.3302, 0.5995], ["Si", 0.3392, 0.6711, 0.5992], ["Si", 0.341, 0.1681, 0.5982], ["Si", 0.4996, 0.4989, 0.5987], ["Si", 0.6705, 0.8358, 0.6], ["Si", 0.503, 0.001, 0.5991], ["Si", 0.6727, 0.3375, 0.5983], ["Si", 0.8352, 0.6652, 0.596], ["Si", 0.8367, 0.1726, 0.5984], ["C", 0.1721, 0.6712, 0.5852], ["C", 0.3349, 0.9996, 0.5849], ["C", 0.1721, 0.1691, 0.5853], ["C", 0.3319, 0.4988, 0.5863], ["C", 0.5048, 0.8348, 0.585], ["C", 0.5048, 0.336, 0.5849], ["C", 0.6673, 0.6669, 0.5856], ["C", 0.8371, 0.0032, 0.586], ["C", 0.6693, 0.1693, 0.5851], ["C", 0.8359, 0.5009, 0.5825], ["C", 0.0001, 0.8331, 0.5838], ["C", 0.0025, 0.3347, 0.5838], ["Si", 0.1685, 0.6687, 0.5436], ["Si", 0.3334, 0.9997, 0.5437], ["Si", 0.168, 0.1678, 0.5438], ["Si", 0.3326, 0.4996, 0.5442], ["Si", 0.5012, 0.8339, 0.5439], ["Si", 0.5012, 0.334, 0.5436], ["Si", 0.6664, 0.6673, 0.5437], ["Si", 0.8336, 0.0008, 0.544], ["Si", 0.6672, 0.1675, 0.5438], ["Si", 0.8331, 0.4999, 0.5424], ["Si", 0.0003, 0.8336, 0.543], ["Si", 0.0006, 0.3334, 0.543], ["C", 0.1667, 0.5, 0.5298], ["C", 0.3333, 0.8333, 0.5298], ["C", 0.1667, 1.0, 0.5298], ["C", 0.3333, 0.3333, 0.5298], ["C", 0.5, 0.6667, 0.5298], ["C", 0.5, 0.1667, 0.5298], ["C", 0.6667, 0.5, 0.5298], ["C", 0.8333, 0.8333, 0.5298], ["C", 0.6667, 1.0, 0.5298], ["C", 0.8333, 0.3333, 0.5298], ["C", 0.0, 0.6667, 0.5298], ["C", 0.0, 0.1667, 0.5298], ["Si", 0.1667, 0.5, 0.4884], ["Si", 0.3333, 0.8333, 0.4884], ["Si", 0.1667, 1.0, 0.4884], ["Si", 0.3333, 0.3333, 0.4884], ["Si", 0.5, 0.6667, 0.4884], ["Si", 0.5, 0.1667, 0.4884], ["Si", 0.6667, 0.5, 0.4884], ["Si", 0.8333, 0.8333, 0.4884], ["Si", 0.6667, 1.0, 0.4884], ["Si", 0.8333, 0.3333, 0.4884], ["Si", 0.0, 0.6667, 0.4884], ["Si", 0.0, 0.1667, 0.4884], ["C", 0.1667, 0.6667, 0.4746], ["C", 0.3333, 0.0, 0.4746], ["C", 0.1667, 0.1667, 0.4746], ["C", 0.3333, 0.5, 0.4746], ["C", 0.5, 0.8333, 0.4746], ["C", 0.5, 0.3333, 0.4746], ["C", 0.6667, 0.6667, 0.4746], ["C", 0.8333, 0.0, 0.4746], ["C", 0.6667, 0.1667, 0.4746], ["C", 0.8333, 0.5, 0.4746], ["C", 0.0, 0.8333, 0.4746], ["C", 0.0, 0.3333, 0.4746], ["Si", 0.1667, 0.6667, 0.4334], ["Si", 0.3333, 0.0, 0.4334], ["Si", 0.1667, 0.1667, 0.4334], ["Si", 0.3333, 0.5, 0.4334], ["Si", 0.5, 0.8333, 0.4334], ["Si", 0.5, 0.3333, 0.4334], ["Si", 0.6667, 0.6667, 0.4334], ["Si", 0.8333, 0.0, 0.4334], ["Si", 0.6667, 0.1667, 0.4334], ["Si", 0.8333, 0.5, 0.4334], ["Si", 0.0, 0.8333, 0.4334], ["Si", 0.0, 0.3333, 0.4334], ["C", 1.0, 0.5, 0.4198], ["C", 0.1667, 0.8333, 0.4198], ["C", 0.0, 0.0, 0.4198], ["C", 0.1667, 0.3333, 0.4198], ["C", 0.3333, 0.6667, 0.4198], ["C", 0.3333, 0.1667, 0.4198], ["C", 0.5, 0.5, 0.4198], ["C", 0.6667, 0.8333, 0.4198], ["C", 0.5, 1.0, 0.4198], ["C", 0.6667, 0.3333, 0.4198], ["C", 0.8333, 0.6667, 0.4198], ["C", 0.8333, 0.1667, 0.4198], ["Si", 1.0, 0.5, 0.3785], ["Si", 0.1667, 0.8333, 0.3785], ["Si", 0.0, 0.0, 0.3785], ["Si", 0.1667, 0.3333, 0.3785], ["Si", 0.3333, 0.6667, 0.3785], ["Si", 0.3333, 0.1667, 0.3785], ["Si", 0.5, 0.5, 0.3785], ["Si", 0.6667, 0.8333, 0.3785], ["Si", 0.5, 1.0, 0.3785], ["Si", 0.6667, 0.3333, 0.3785], ["Si", 0.8333, 0.6667, 0.3785], ["Si", 0.8333, 0.1667, 0.3785], ["C", 0.1667, 0.6667, 0.3647], ["C", 0.3333, 0.0, 0.3647], ["C", 0.1667, 0.1667, 0.3647], ["C", 0.3333, 0.5, 0.3647], ["C", 0.5, 0.8333, 0.3647], ["C", 0.5, 0.3333, 0.3647], ["C", 0.6667, 0.6667, 0.3647], ["C", 0.8333, 0.0, 0.3647], ["C", 0.6667, 0.1667, 0.3647], ["C", 0.8333, 0.5, 0.3647], ["C", 0.0, 0.8333, 0.3647], ["C", 0.0, 0.3333, 0.3647], ["H", 0.1667, 0.6667, 0.3413], ["H", 0.3333, 0.0, 0.3413], ["H", 0.1667, 0.1667, 0.3413], ["H", 0.3333, 0.5, 0.3413], ["H", 0.5, 0.8333, 0.3413], ["H", 0.5, 0.3333, 0.3413], ["H", 0.6667, 0.6667, 0.3413], ["H", 0.8333, 0.0, 0.3413], ["H", 0.6667, 0.1667, 0.3413], ["H", 0.8333, 0.5, 0.3413], ["H", 0.0, 0.8333, 0.3413], ["H", 0.0, 0.3333, 0.3413], ["Si", 0.9954, 0.4958, 0.0006], ["Si", 0.1697, 0.8322, 0.9996], ["Si", 0.9896, 0.9941, 0.0008], ["Si", 0.1626, 0.3295, 0.0021], ["Si", 0.3266, 0.6588, 0.0018], ["Si", 0.323, 0.1546, 0.9974], ["Si", 0.4911, 0.4968, 0.9984], ["Si", 0.6614, 0.8326, 0.0006], ["Si", 0.4971, 0.9917, 0.9996], ["Si", 0.6642, 0.3295, 0.9994], ["Si", 0.8344, 0.6674, 0.9997], ["Si", 0.8315, 0.1674, 0.001], ["C", 0.1617, 0.6633, 0.0134], ["C", 0.334, 0.9979, 0.0133], ["C", 0.1611, 0.1602, 0.0129], ["C", 0.3301, 0.4955, 0.0156], ["C", 0.494, 0.8269, 0.0145], ["C", 0.4935, 0.3279, 0.0102], ["C", 0.6632, 0.6636, 0.0119], ["C", 0.8277, 0.9988, 0.0144], ["C", 0.6615, 0.162, 0.0136], ["C", 0.8291, 0.4983, 0.0136], ["C", 0.0009, 0.8324, 0.0136], ["C", 0.9977, 0.3315, 0.0149], ["Si", 0.1655, 0.6664, 0.0549], ["Si", 0.3338, 0.0003, 0.0546], ["Si", 0.166, 0.1654, 0.0546], ["Si", 0.3333, 0.4996, 0.0556], ["Si", 0.4991, 0.8326, 0.0552], ["Si", 0.4984, 0.3322, 0.0536], ["Si", 0.6656, 0.6659, 0.0542], ["Si", 0.8323, 0.0005, 0.0552], ["Si", 0.6654, 0.1657, 0.0547], ["Si", 0.8327, 0.5003, 0.0548], ["Si", 0.0008, 0.8334, 0.0548], ["Si", 0.9996, 0.3332, 0.0554], ["C", 0.1667, 0.5, 0.0686], ["C", 0.3333, 0.8333, 0.0686], ["C", 0.1667, 1.0, 0.0686], ["C", 0.3333, 0.3333, 0.0686], ["C", 0.5, 0.6667, 0.0686], ["C", 0.5, 0.1667, 0.0686], ["C", 0.6667, 0.5, 0.0686], ["C", 0.8333, 0.8333, 0.0686], ["C", 0.6667, 1.0, 0.0686], ["C", 0.8333, 0.3333, 0.0686], ["C", 0.0, 0.6667, 0.0686], ["C", 0.0, 0.1667, 0.0686], ["Si", 0.1667, 0.5, 0.11], ["Si", 0.3333, 0.8333, 0.11], ["Si", 0.1667, 1.0, 0.11], ["Si", 0.3333, 0.3333, 0.11], ["Si", 0.5, 0.6667, 0.11], ["Si", 0.5, 0.1667, 0.11], ["Si", 0.6667, 0.5, 0.11], ["Si", 0.8333, 0.8333, 0.11], ["Si", 0.6667, 1.0, 0.11], ["Si", 0.8333, 0.3333, 0.11], ["Si", 0.0, 0.6667, 0.11], ["Si", 0.0, 0.1667, 0.11], ["C", 0.1667, 0.6667, 0.1237], ["C", 0.3333, 0.0, 0.1237], ["C", 0.1667, 0.1667, 0.1237], ["C", 0.3333, 0.5, 0.1237], ["C", 0.5, 0.8333, 0.1237], ["C", 0.5, 0.3333, 0.1237], ["C", 0.6667, 0.6667, 0.1237], ["C", 0.8333, 0.0, 0.1237], ["C", 0.6667, 0.1667, 0.1237], ["C", 0.8333, 0.5, 0.1237], ["C", 0.0, 0.8333, 0.1237], ["C", 0.0, 0.3333, 0.1237], ["Si", 0.1667, 0.6667, 0.1649], ["Si", 0.3333, 0.0, 0.1649], ["Si", 0.1667, 0.1667, 0.1649], ["Si", 0.3333, 0.5, 0.1649], ["Si", 0.5, 0.8333, 0.1649], ["Si", 0.5, 0.3333, 0.1649], ["Si", 0.6667, 0.6667, 0.1649], ["Si", 0.8333, 0.0, 0.1649], ["Si", 0.6667, 0.1667, 0.1649], ["Si", 0.8333, 0.5, 0.1649], ["Si", 0.0, 0.8333, 0.1649], ["Si", 0.0, 0.3333, 0.1649], ["C", 1.0, 0.5, 0.1786], ["C", 0.1667, 0.8333, 0.1786], ["C", 0.0, 0.0, 0.1786], ["C", 0.1667, 0.3333, 0.1786], ["C", 0.3333, 0.6667, 0.1786], ["C", 0.3333, 0.1667, 0.1786], ["C", 0.5, 0.5, 0.1786], ["C", 0.6667, 0.8333, 0.1786], ["C", 0.5, 1.0, 0.1786], ["C", 0.6667, 0.3333, 0.1786], ["C", 0.8333, 0.6667, 0.1786], ["C", 0.8333, 0.1667, 0.1786], ["Si", 1.0, 0.5, 0.2199], ["Si", 0.1667, 0.8333, 0.2199], ["Si", 0.0, 0.0, 0.2199], ["Si", 0.1667, 0.3333, 0.2199], ["Si", 0.3333, 0.6667, 0.2199], ["Si", 0.3333, 0.1667, 0.2199], ["Si", 0.5, 0.5, 0.2199], ["Si", 0.6667, 0.8333, 0.2199], ["Si", 0.5, 1.0, 0.2199], ["Si", 0.6667, 0.3333, 0.2199], ["Si", 0.8333, 0.6667, 0.2199], ["Si", 0.8333, 0.1667, 0.2199], ["C", 0.1667, 0.6667, 0.2337], ["C", 0.3333, 0.0, 0.2337], ["C", 0.1667, 0.1667, 0.2337], ["C", 0.3333, 0.5, 0.2337], ["C", 0.5, 0.8333, 0.2337], ["C", 0.5, 0.3333, 0.2337], ["C", 0.6667, 0.6667, 0.2337], ["C", 0.8333, 0.0, 0.2337], ["C", 0.6667, 0.1667, 0.2337], ["C", 0.8333, 0.5, 0.2337], ["C", 0.0, 0.8333, 0.2337], ["C", 0.0, 0.3333, 0.2337], ["H", 0.1667, 0.6667, 0.257], ["H", 0.3333, 0.0, 0.257], ["H", 0.1667, 0.1667, 0.257], ["H", 0.3333, 0.5, 0.257], ["H", 0.5, 0.8333, 0.257], ["H", 0.5, 0.3333, 0.257], ["H", 0.6667, 0.6667, 0.257], ["H", 0.8333, 0.0, 0.257], ["H", 0.6667, 0.1667, 0.257], ["H", 0.8333, 0.5, 0.257], ["H", 0.0, 0.8333, 0.257], ["H", 0.0, 0.3333, 0.257], ["O", 0.1464, 0.8422, 0.6345], ["O", 0.0737, 0.5801, 0.7273], ["O", 0.7955, 0.7948, 0.9181], ["O", 0.0421, 0.7437, 0.7677], ["O", 0.6567, 0.8471, 0.9652], ["O", 0.1051, 0.8664, 0.8643], ["Si", 0.8432, 0.0842, 0.7086], ["O", 0.1955, 0.8435, 0.964], ["O", 0.8408, 0.3432, 0.9165], ["O", 0.8357, 0.1917, 0.9654], ["Si", 0.0451, 0.17, 0.8704], ["O", 0.825, 0.3988, 0.8608], ["Si", 0.9681, 0.7855, 0.8429], ["O", 0.4035, 0.0323, 0.7937], ["O", 0.7181, 0.1335, 0.7025], ["Si", 0.6028, 0.1903, 0.7104], ["Si", 0.4691, 0.4745, 0.669], ["O", 0.677, 0.8376, 0.6362], ["Si", 0.1953, 0.499, 0.8883], ["Si", 0.4394, 0.9835, 0.7627], ["Si", 0.8938, 0.47, 0.8918], ["O", 0.2129, 0.0315, 0.6771], ["O", 0.8374, 0.2337, 0.819], ["O", 0.4944, 0.1343, 0.6825], ["O", 0.9558, 0.8546, 0.8112], ["O", 0.9897, 0.5045, 0.6306], ["O", 0.1318, 0.311, 0.6356], ["O", 0.0216, 0.3796, 0.6813], ["O", 0.6632, 0.7539, 0.7732], ["Si", 0.325, 0.6037, 0.7842], ["O", 0.1647, 0.1263, 0.8804], ["O", 0.9761, 0.4759, 0.965], ["O", 0.3637, 0.1737, 0.6333], ["O", 0.3058, 0.011, 0.9084], ["O", 0.1744, 0.3429, 0.9667], ["O", 0.2679, 0.4486, 0.801], ["Si", 0.911, 0.8371, 0.9441], ["Si", 0.9336, 0.7063, 0.7945], ["Si", 0.5045, 0.7101, 0.8893], ["O", 0.7539, 0.9102, 0.7144], ["O", 0.2956, 0.1187, 0.9616], ["O", 0.9508, 0.8321, 0.6775], ["Si", 0.572, 0.8982, 0.9427], ["O", 0.3941, 0.6287, 0.7518], ["Zn", 0.5425, 0.7773, 0.7276], ["O", 0.2285, 0.264, 0.7611], ["O", 0.5647, 0.9351, 0.7662], ["O", 0.8242, 0.7455, 0.8614], ["Si", 0.6022, 0.8452, 0.7912], ["Si", 0.0576, 0.1442, 0.7547], ["O", 0.6379, 0.5639, 0.682], ["Si", 0.4221, 0.1446, 0.8205], ["O", 0.9676, 0.189, 0.7311], ["Si", 0.1507, 0.6953, 0.7544], ["O", 0.0717, 0.5477, 0.8913], ["O", 0.7733, 0.5933, 0.7829], ["Si", 0.7541, 0.6735, 0.8925], ["O", 0.5787, 0.6063, 0.89], ["Si", 0.8538, 0.5087, 0.6455], ["O", 0.8508, 0.652, 0.7227], ["O", 0.4985, 0.4574, 0.7874], ["Si", 0.3517, 0.6772, 0.6698], ["Zn", 0.9296, 0.8506, 0.7212], ["O", 0.1815, 0.6183, 0.7815], ["Si", 0.733, 0.2509, 0.8425], ["Si", 0.3055, 0.4894, 0.952], ["Si", 0.629, 0.586, 0.7702], ["O", 0.3, 0.8488, 0.7468], ["Si", 0.3265, 0.3426, 0.7898], ["O", 0.3132, 0.6335, 0.9664], ["O", 0.4773, 0.7583, 0.9217], ["O", 0.8497, 0.1951, 0.6343], ["O", 0.5075, 0.0047, 0.6337], ["O", 0.8533, 0.6911, 0.9642], ["O", 0.4962, 0.4933, 0.6343], ["O", 0.67, 0.026, 0.9201], ["O", 0.8951, 0.0904, 0.8891], ["O", 0.3457, 0.6253, 0.8735], ["O", 0.6884, 0.3295, 0.9638], ["Si", 0.2331, 0.0198, 0.8769], ["O", 0.3968, 0.3128, 0.6812], ["O", 0.9043, 0.535, 0.6789], ["O", 0.5144, 0.1187, 0.7401], ["O", 0.4574, 0.4959, 0.9627], ["O", 0.4962, 0.9673, 0.9637], ["O", 0.7029, 0.367, 0.6344], ["O", 0.9651, 0.1341, 0.7834], ["O", 0.9657, 0.648, 0.8256], ["O", 0.9912, 0.114, 0.8377], ["O", 0.8371, 0.6457, 0.6325], ["O", 0.5856, 0.5332, 0.7366], ["Zn", 0.6125, 0.9655, 0.6605], ["O", 0.1189, 0.3448, 0.8716], ["Si", 0.9895, 0.2553, 0.6571], ["O", 0.1983, 0.6593, 0.6788], ["Si", 0.3709, 0.1604, 0.6682], ["O", 0.4843, 0.8122, 0.6868], ["O", 0.9289, 0.11, 0.6772], ["O", 0.4488, 0.7311, 0.8058], ["O", 0.0619, 0.8984, 0.9269], ["O", 0.679, 0.1206, 0.866], ["Si", 0.6986, 0.5267, 0.7139], ["Si", 0.0485, 0.5367, 0.693], ["Si", 0.8341, 0.3323, 0.9513], ["O", 0.0212, 0.9983, 0.633], ["O", 0.9552, 0.9745, 0.9657], ["O", 0.3579, 0.0727, 0.8521], ["O", 0.8247, 0.572, 0.9006], ["O", 0.3702, 0.5398, 0.6794], ["O", 0.3527, 0.6813, 0.6345], ["Si", 0.7207, 0.0254, 0.8869], ["O", 0.596, 0.2466, 0.8259], ["O", 0.2576, 0.4722, 0.9187], ["Zn", 0.766, 0.7613, 0.6611], ["O", 0.6249, 0.8605, 0.8742], ["Si", 0.8807, 0.1094, 0.813], ["Si", 0.2243, 0.973, 0.9405], ["Si", 0.0833, 0.9231, 0.6558], ["O", 0.6765, 0.3639, 0.7126], ["O", 0.7257, 0.9569, 0.8128], ["O", 0.3308, 0.2237, 0.8115], ["O", 0.053, 0.0017, 0.7439]]}, "definitions": "The barrier for holes is the channel's valence edge less the insulator's, and that for electrons is the insulator's conduction edge less the channel's. By our own rule, the glass's valence edge passes over one filled level for every 20 anions, which in oxides usually puts it 0.2 to 0.7 eV under the highest, and with nitrogen can put it further. Its conduction edge passes over up to as many empty levels that are spread over fewer than ten atoms.", "run_times": ["r²SCAN and HSE06 on the channel's crystal (8 atoms): 8 s on 16 vCPUs (Intel Xeon).", "melt, quench and vibrations of the glass with PET-MAD, 6 runs (116 atoms): 1,247 to 2,965 s each on 4 vCPUs (AMD EPYC, Intel Xeon).", "r²SCAN relaxation of the glass in the DFT code, 6 runs (116 atoms): 167 to 259 s each on 16 vCPUs (AMD EPYC, Intel Xeon).", "levels of the glass in the DFT code, once with HSE06 and twice with dielectric-dependent PBE0, 6 runs (116 atoms): 216 to 389 s each on 16 vCPUs (AMD EPYC, Intel Xeon).", "melt and quench of the insulator on the channel with PET-MAD, 10 runs (290 atoms): 1,285 to 1,750 s each on 16 vCPUs (AMD EPYC).", "r²SCAN relaxation of the stack in the DFT code, 10 runs (386 atoms): 127 to 321 s each on 16 vCPUs (AMD EPYC, Intel Xeon)."]}